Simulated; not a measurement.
{"formula": "AgCu2SiF8", "space_group": "P-1", "property": "orbital make-up of the electronic states", "method": {"name": "r²SCAN+U (U = 3 eV on Cu), with Löwdin's projections of the states", "program": "our DFT code", "known_error": "In our tests on eleven compounds of Cr to Ni, VASP's U, which acts on other orbitals than our DFT code's, gave the d states 1 to 9 points more of the valence edge, in one made the lowest empty state another band's, and moved the d states' centre up by up to 0.4 eV and the anion's p down by up to 0.6 in the five where those were compared, while another choice of orbitals often changes a share by 10 to 60% of itself."}, "notes": ["Our DFT code projects the states on free atoms' orbitals, made orthogonal by Löwdin's method, and our own script averages over energy, so counts and shares are approximate.", "A shell's centre is the mean energy of the middle 80% of its filled states, over all its element's atoms, and its marks are the means around their 10% and 90% points. Its count includes its share of the bonds, so a formally empty shell has one too.", "What a shell has below the lowest energy that is counted, as in the 2s bands of N, O and F, is left out, so its count can be short.", "Energies are from the valence-band top, and states are counted down to −12 eV. A shell may have gaps between its marks, so its centre is a mean and needn't be a level. Weight in a distant band can pull a mark far out, and the centre too.", "The U lowers the filled states of the shell that it acts on and raises the empty ones, so these figures depend on its size.", "The shares of the highest filled and the lowest empty state are means over any states that are degenerate with them. Those within 0.3 eV can differ, since a flatter band nearby can outweigh that state.", "The rest of the states lies in shells that aren't named, such as most elements' outer s, or in no orbital, as between the atoms. Most metals' empty p shells aren't projected on, so their neighbours' counts and shares take in part of that weight.", "The remaining notes are on the crystal's structure and ground state.", "In our tests on five chlorides and bromides, the gap in r²SCAN with a U was up to 1.5 eV too narrow. We have tested no fluoride, whose gap may be several eV too narrow.", "r²SCAN+U can choose the wrong magnetic order, or give one to a crystal that really has none.", "Where Cu is beyond divalent, the gap and the moments can be false: r²SCAN with a U gave both to LaCuO₃, whose films are paramagnetic metals (Wang et al., arXiv:2504.07369, 2025)."], "caution": "The crystal's structure or ground state is in some doubt; see the notes after the results.", "structure": {"cell": {"a": 4.543, "b": 4.838, "c": 7.018, "alpha": 77.95, "beta": 81.84, "gamma": 82.25}, "sites": [["Ag", "1a", 0, 0, 0], ["Cu", "2i", 0.4165, 0.4803, 0.2262], ["Si", "1b", 0, 0, 0.5], ["F", "2i", 0.1794, 0.8096, 0.6882], ["F", "2i", 0.2477, 0.8479, 0.3375], ["F", "2i", 0.2205, 0.2649, 0.475], ["F", "2i", 0.3484, 0.3034, 0.997]], "relaxed_in": "r²SCAN+U (U = 3 eV on Cu)", "starting_structure": "a calculated one from the Alexandria database"}, "values": {"filled_shells": {"Ag 4d": {"electrons_per_atom": 9.9, "centre_eV": -2.37, "lower_mark_eV": -3.7, "upper_mark_eV": -1.6}, "Cu 3d": {"electrons_per_atom": 9.5, "centre_eV": -2.92, "lower_mark_eV": -5.3, "upper_mark_eV": -1.8}, "Si 3p": {"electrons_per_atom": 0.6, "centre_eV": -8.5, "lower_mark_eV": -8.9, "upper_mark_eV": -6.4}, "F 2p": {"electrons_per_atom": 5.7, "centre_eV": -6.04, "lower_mark_eV": -8.5, "upper_mark_eV": -3.9}}, "shares_within_0.3_eV_of_the_valence_band_top_percent": {"Cu 3d": 82, "F 2p": 12, "Ag 4d": 1, "the rest": 4}, "shares_within_0.3_eV_of_the_conduction_band_bottom_percent": {"Cu 3d": 80, "F 2p": 16, "Ag 4d": 1, "the rest": 3}, "shares_of_the_highest_filled_state_percent": {"Cu 3d": 79, "F 2p": 14, "Ag 4d": 3, "the rest": 4}, "shares_of_the_lowest_empty_state_percent": {"Cu 3d": 81, "F 2p": 15, "Ag 4d": 1, "the rest": 3}, "other_spins_edge_below_the_valence_band_top_eV": 1.25, "other_spins_edge_above_the_conduction_band_bottom_eV": 1.32, "top_and_bottom_have_opposite_spins": false}, "ground_state": {"method": "r²SCAN+U", "program": "our DFT code", "energy_above_hull_meV_per_atom": 94, "magnetic_order": "ferromagnetic", "kind_of_order_is_decided_in_this_method": false}, "notes_on_the_results": {"notes": ["The remaining notes are on the crystal's structure and ground state.", "The magnetic order is undecided, since the lowest states are too close to rank with confidence.", "The electrons with a U may settle in several states, and this is the lowest that a search found in this cell."]}, "run_times": {"this_property": ["Our DFT code, r²SCAN+U single point with density of states (12 atoms, 320 k-points, 1,248-point k-mesh for the density of states, spin-polarised): 88 s on 16 vCPUs (AMD EPYC)."]}}